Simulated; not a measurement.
{"formula": "Hf2GaSi", "space_group": "P2_1/m", "property": "optical response and colour of a metal", "method": {"name": "r²SCAN", "program": "dft", "known_error": "In our tests on 21 metals, its reflectance near 633 nm missed the measured one by 4 percentage points in the median, but by 19 to 28 in copper, TiN and AuAl₂, and in an earlier test by 38 in VN."}, "notes": ["The spectrum is that of independent particles, without local fields or spin–orbit coupling. The free electrons' damping isn't calculated, but taken as 0.1 eV. The transitions between bands are smeared by 0.1 eV, and their lifetimes, which would smooth peaks and dips, are left out.", "A reflectance is a flat surface's at normal incidence, and the colour is that of its mirror reflection in daylight. They and ε are means over polarisations. The film is free-standing and has that mean ε, and the sunlight is AM1.5G. The sphere is far smaller than the wavelength, and a value for a range is a mean over photon energy.", "The lowest plasmon is taken as the first energy at which ε₁ rises through zero with an ε₂ under 2, or under 5 if that zero is sharp. The strongest peak of energy loss can lie far higher. Over 8 eV ε₁ often grazes zero, so the plasmon can be many eV wide, and another zero could have counted. Its energy hasn't been tested against measurement."], "structure": {"cell": {"a": 5.321, "b": 3.753, "c": 7.54, "beta": 110.16}, "sites": [["Hf", "2e", 0.2052, 0.25, 0.4233], ["Hf", "2e", 0.7252, 0.25, 0.9318], ["Ga", "2e", 0.6218, 0.25, 0.2909], ["Si", "2e", 0.133, 0.25, 0.7914]], "relaxed_in": "r²SCAN", "starting_structure": "a calculated one from the Alexandria database"}, "values": {"unscreened_plasma_energy_of_free_electrons_eV": 3.97, "least_unscreened_plasma_energy_over_polarisations_eV": 2.98, "polarisation_of_plasmon_and_onset": "in the direction in which the crystal conducts best", "lowest_plasmon_eV": 17.74, "interband_onset_eV": null, "reflectance_percent": {"450 nm": 46, "550 nm": 47, "633 nm": 48, "650 nm": 48}, "permittivity_at_633_nm": {"ε1": 7.0, "ε2": 19}, "interband_ε2": {"0.5 eV": 24, "0.75 eV": 21, "1 eV": 21, "1.25 eV": 20, "1.5 eV": 18, "2 eV": 18, "3 eV": 14, "5 eV": 11}, "colour_CIELAB": {"L*": 75, "a*": -1, "b*": 1, "C*": 2}, "sunlight_absorbed_by_an_opaque_piece_percent": 49, "daylight_through_a_10_nm_film_percent": 24, "width_of_hyperbolic_range_eV": 0.0, "absorption_of_a_small_sphere_in_water_um2_per_um3": {"400 to 700 nm": 13, "700 to 1350 nm": 6.0}, "mean_interband_ε2_from_800_to_2500_nm": 20}, "ground_state": {"method": "r²SCAN", "program": "dft", "energy_above_hull_meV_per_atom": 0, "magnetic_order": "none"}, "notes_on_the_results": {"notes": ["The free electrons' plasma energy is 3.97 eV (5.2 along b, 3.4 nearly perpendicular to the bc plane and 3.0 at 10° from c). The plasmon is given for light polarised in the direction in which the crystal conducts best. That polarisation's ε₁ first rises through zero at 1.30 eV, but with an ε₂ of 14 that is too damped to count as a plasmon. The lowest zero that is sharp, or has little loss, is the plasmon at 17.74 eV.", "For light polarised in the direction in which the crystal conducts best, the ε₂ of the transitions between bands is already over 1 at 0.3 eV, the lowest energy that is looked at, so no onset is given. A clear window, in which it stays under 1 just above the plasmon, is looked for only where the plasmon lies under 5 eV.", "At 633 nm, depending on the polarisation, the reflectance runs from 45 to 51%, a contrast of 6 points.", "The absorption of a small sphere of it in water has no strong, clear peak between 0.5 and 5 eV, but rises to 43 μm² per μm³ by 5 eV. The sphere's plasmon needs ε₁ near −3.5 and a small ε₂.", "From 4.66 eV to 5.59 eV, ε₁ is negative for one polarisation and positive for another, and that is the widest of several such stretches. But to count as hyperbolic it has to be larger in size than ε₂ in both, and no such range is 0.05 eV wide. Within that stretch it comes nearest at 5.28 eV, where ε is −0.43 + 9.9i at 35° from c and 2.3 + 10i at 15° from a."]}, "run_times": {"this_property": ["r²SCAN single point with independent-particle optics (8 atoms, 420 k-points, 62 empty bands, k·p interpolation between the k-points): 47 min on 4 vCPUs (AMD EPYC)."]}}